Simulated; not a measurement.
{"material": "amorphous SiO₂/largely crystalline HfO₂ with an oxide layer of 75% Y and 25% Sr", "family": "dipole layers between amorphous silica and largely crystalline hafnia", "design": {"dopant": "Sr", "codopant": "Y", "share": 75}, "added_cations_1e14_per_cm2": {"Sr": 1.81, "Y": 5.44}, "method": "Learned potentials made this structure. NEP89 quenched the two films, and PET-MAD relaxed them, and then, with every mass set to 25 u, melted the middle of the stack at 5000 K, held it at 3200 K for 4.5 ps, cooled it to 1400 K in 9 ps and then to 100 K, and relaxed it. r²SCAN at 500 eV (PAW, Γ point, dipole correction) then relaxed it for up to 12 steps, towards 0.12 eV/Å. Atoms tagged 0 stayed where the potentials put them, and those tagged 2 moved as one body. The undoped stacks' and crystalline oxides' values were calculated beforehand in the DFT code, with the same PAW files. A threshold shift is the vacuum step of a blank, which is the same stack with a layer of HfO₂, less this stack's.", "check_against_measurements": "This method missed its check: for six elements, differences between mean shifts were 0.32 V off, where 0.25 was allowed and predicting no change gives 0.44. That supports a large change's direction, and not its size. The other quantities are unchecked. Measured with Sr alone, in other stacks: the most negative of five caps of unknown dose (Kirsch et al., Applied Physics Letters, 2008), whose shifts were 0.25 to 0.6 V in size (Sivasubramani et al., VLSI Symposium 2007). Measured with Y alone, in other stacks: −0.14 V for 0.1 nm of its oxide, and −0.22 V for 0.7 nm (Zheng et al., IEEE Transactions on Electron Devices, 2022).", "limits": "There is no silicon channel, gate metal or fixed charge, and the layer was put at the interface by hand. The potentials have no explicit long-range electrostatics. PET-MAD's energies favour large dipoles more than r²SCAN's do, so it probably exaggerates differences between layers. The slab's free faces can set its gap. The melt's height is fixed by an assumed volume for each oxide, which the added thickness mostly repeats.", "note": "This is one small glass. Its step scatters from glass to glass by 0.6 to 1.2 V, depending on the layer, so only the mean of many is a prediction. A state's shares are as the DFT code divides it among the atoms, and another division would give other shares.", "zero_of_the_shifts": "The blank only adds HfO₂ to HfO₂, which should shift nothing, yet its vacuum step lies 0.26 ± 0.05 V from that of the stack with no layer, for an unknown cause. So the zero of these shifts is unsure by about that much, and those from the blank were mostly more negative than the measured ones.", "threshold_shift_of_all_cells_V": {"mean": -0.587, "standard_error": 0.08, "cells": 128, "mean_from_the_stack_with_no_layer": -0.322}, "r2SCAN": {"vacuum_step_hafnia_less_silica_eV": -1.02, "slab_gap_eV": 3.622, "highest_filled_state_shares": {"Si": 0.04, "O": 0.94, "Hf": 0.0, "Sr": 0.01, "Y": 0.0}, "lowest_empty_state_shares": {"Si": 0.04, "O": 0.49, "Hf": 0.01, "Sr": 0.07, "Y": 0.4}, "threshold_shift_V": -0.524, "largest_force_left_eV_per_angstrom": 0.113, "dopants": {"Sr": {"effective_coordination_number": 4.91, "oxygen_bond_angstrom": 2.528, "share_of_its_oxygens_on_Si": 0.45, "share_of_its_oxygens_on_Hf": 0.55}, "Y": {"effective_coordination_number": 4.47, "oxygen_bond_angstrom": 2.192, "share_of_its_oxygens_on_Si": 0.54, "share_of_its_oxygens_on_Hf": 0.54}}, "Si_O_Si_bridges": 41, "oxygens_on_one_Si": 14, "O_O_bonds": 0}, "structure_from_the_learned_potentials": {"cell_angstrom": [10.5, 10.5, 29.0], "elements": "Si O Si Si Si O O O O Si O O Si O O O O O Si O O Si O O Si Si O Si O Si O O O O Si O O Si O Si O O O Si Si O Si Si Si O Si O O O Si O O O O O O O O Si O O O O O Si O O Hf O Hf O O O O O O Hf O O O Hf Hf O Hf O O Hf Hf Hf O O Hf O Hf O O Hf Hf Hf O Hf O O O Hf O O Hf Hf Hf O O O O O O Hf O O Hf O O O O O O O O O O Hf O O Hf Hf O O O O Sr Y O O Y Y O Y O Y O Sr O O Y O O O O", "tags": "0000100111000100000111001101100111011011100001101100001110011011110010002212121222122121222221112111211221222211221221211221112222211111121111111111111111111111111", "positions_angstrom": [[8.664, 9.329, 6.326], [10.185, 8.838, 6.265], [7.684, 6.596, 6.179], [7.259, 2.282, 8.605], [8.884, 8.305, 11.316], [2.057, 10.131, 6.247], [5.978, 1.662, 7.812], [3.396, 6.014, 12.285], [5.138, 7.94, 12.008], [2.768, 2.378, 9.206], [9.453, 3.037, 5.333], [3.985, 9.291, 7.723], [4.941, 5.082, 6.353], [10.246, 0.138, 9.611], [10.035, 4.465, 7.582], [1.264, 8.725, 8.311], [8.048, 9.364, 7.846], [1.68, 3.224, 8.379], [7.469, 8.053, 8.646], [3.81, 0.378, 12.448], [3.695, 7.423, 9.91], [2.426, 0.488, 11.597], [6.226, 5.941, 5.836], [8.746, 0.332, 5.716], [5.241, 4.428, 9.322], [4.385, 6.691, 11.21], [8.416, 2.32, 7.49], [9.108, 0.682, 10.636], [4.114, 3.262, 9.527], [5.539, 1.998, 6.266], [4.389, 0.881, 5.995], [1.774, 6.967, 13.95], [10.407, 8.29, 10.666], [7.784, 1.399, 9.926], [3.386, 0.126, 7.037], [2.319, 1.832, 10.695], [0.521, 4.941, 9.994], [2.026, 5.938, 6.2], [8.35, 9.902, 11.346], [5.528, 8.351, 13.565], [6.706, 3.674, 9.243], [6.88, 1.986, 5.343], [7.811, 8.13, 5.578], [4.512, 8.522, 9.024], [0.859, 4.606, 8.496], [9.725, 1.553, 11.848], [10.323, 0.993, 13.32], [1.22, 8.806, 6.69], [2.889, 5.725, 13.844], [5.282, 5.477, 10.573], [9.922, 4.499, 5.953], [8.8, 5.603, 5.557], [1.813, 5.718, 7.801], [5.887, 7.891, 8.505], [1.074, 7.261, 15.44], [2.05, 4.36, 13.81], [4.344, 8.617, 14.663], [4.932, 5.23, 7.956], [3.539, 5.602, 5.734], [2.073, 9.755, 10.589], [1.328, 0.323, 12.853], [0.9, 5.006, 5.436], [4.974, 9.766, 9.97], [0.768, 9.326, 9.731], [7.87, 7.798, 10.165], [6.384, 9.732, 13.46], [4.967, 3.49, 6.042], [1.839, 7.519, 5.947], [8.857, 7.402, 12.599], [8.409, 1.913, 5.919], [7.998, 6.759, 7.794], [3.024, 1.074, 8.28], [6.247, 5.309, 22.142], [7.359, 3.559, 21.851], [4.765, 0.058, 19.624], [10.08, 0.056, 21.654], [0.662, 3.532, 17.727], [7.69, 1.81, 23.665], [10.03, 7.608, 15.42], [4.881, 1.806, 23.617], [10.079, 3.552, 21.649], [3.583, 0.056, 23.24], [9.501, 4.922, 14.171], [2.111, 0.055, 21.848], [7.361, 0.061, 21.852], [4.516, 7.066, 19.548], [0.996, 1.806, 22.13], [5.953, 5.291, 19.947], [0.997, 8.806, 22.133], [2.439, 8.807, 23.663], [2.438, 1.809, 23.656], [8.835, 3.556, 23.238], [0.997, 5.305, 22.132], [9.847, 3.529, 19.466], [6.651, 5.528, 16.228], [8.724, 1.745, 19.59], [6.248, 8.81, 22.14], [3.558, 8.938, 19.489], [9.754, 7.058, 19.572], [6.86, 8.52, 16.194], [4.831, 0.059, 21.657], [7.254, 5.257, 18.291], [1.973, 5.371, 18.217], [8.834, 0.058, 23.24], [7.692, 5.307, 23.667], [1.971, 1.912, 17.999], [10.133, 1.807, 23.61], [4.882, 5.308, 23.616], [2.11, 7.056, 21.849], [6.245, 1.809, 22.141], [5.941, 0.016, 18.065], [3.478, 1.626, 19.315], [3.584, 7.055, 23.241], [3.581, 3.556, 23.24], [9.921, 0.084, 19.465], [10.078, 7.055, 21.65], [4.881, 8.806, 23.613], [0.697, 8.878, 20.035], [2.438, 5.306, 23.662], [0.837, 0.203, 17.978], [8.734, 8.889, 19.675], [8.837, 7.056, 23.241], [7.691, 8.812, 23.667], [0.769, 1.906, 19.922], [4.535, 3.567, 19.52], [0.758, 5.15, 19.93], [4.83, 7.056, 21.657], [10.133, 5.304, 23.606], [4.83, 3.556, 21.658], [2.11, 3.558, 21.845], [10.133, 8.801, 23.609], [8.414, 3.592, 17.896], [8.714, 5.25, 19.796], [6.035, 8.773, 20.024], [2.88, 1.24, 16.265], [7.254, 8.792, 18.266], [5.972, 1.841, 19.99], [7.359, 7.06, 21.857], [7.223, 1.813, 18.102], [5.296, 7.004, 16.066], [1.417, 5.813, 16.175], [8.362, 6.997, 18.03], [5.871, 3.52, 18.04], [0.668, 7.008, 18.212], [4.853, 3.329, 15.881], [7.748, 10.402, 15.4], [1.85, 8.644, 15.91], [4.055, 5.691, 14.971], [8.33, 6.569, 14.732], [1.886, 8.751, 18.151], [8.461, 10.494, 17.648], [2.745, 10.23, 14.732], [9.333, 10.427, 13.948], [0.443, 3.948, 15.296], [3.418, 5.33, 19.767], [0.267, 5.664, 12.116], [5.857, 7.115, 18.073], [6.842, 1.73, 16.09], [5.892, 0.083, 11.522], [0.26, 2.043, 14.411], [6.251, 7.049, 14.14], [3.217, 3.697, 17.812], [3.384, 6.904, 17.739]]}, "structure_after_r2SCAN": {"cell_angstrom": [10.5, 10.5, 29.0], "elements": "Si O Si Si Si O O O O Si O O Si O O O O O Si O O Si O O Si Si O Si O Si O O O O Si O O Si O Si O O O Si Si O Si Si Si O Si O O O Si O O O O O O O O Si O O O O O Si O O Hf O Hf O O O O O O Hf O O O Hf Hf O Hf O O Hf Hf Hf O O Hf O Hf O O Hf Hf Hf O Hf O O O Hf O O Hf Hf Hf O O O O O O Hf O O Hf O O O O O O O O O O Hf O O Hf Hf O O O O Sr Y O O Y Y O Y O Y O Sr O O Y O O O O", "tags": "0000100111000100000111001101100111011011100001101100001110011011110010002212121222122121222221112111211221222211221221211221112222211111121111111111111111111111111", "positions_angstrom": [[8.664, 9.329, 6.326], [10.185, 8.838, 6.265], [7.684, 6.596, 6.179], [7.259, 2.282, 8.605], [8.894, 8.348, 11.294], [2.057, 10.131, 6.247], [5.978, 1.662, 7.812], [3.376, 5.91, 12.144], [5.088, 7.907, 11.916], [2.78, 2.391, 9.188], [9.453, 3.037, 5.333], [3.985, 9.291, 7.723], [4.941, 5.082, 6.353], [10.282, 0.166, 9.558], [10.035, 4.465, 7.582], [1.264, 8.725, 8.311], [8.048, 9.364, 7.846], [1.68, 3.224, 8.379], [7.469, 8.053, 8.646], [3.873, 0.398, 12.369], [3.674, 7.398, 9.841], [2.476, 0.514, 11.542], [6.226, 5.941, 5.836], [8.746, 0.332, 5.716], [5.258, 4.42, 9.304], [4.364, 6.655, 11.132], [8.416, 2.32, 7.49], [9.147, 0.709, 10.581], [4.143, 3.245, 9.502], [5.539, 1.998, 6.266], [4.389, 0.881, 5.995], [1.813, 6.967, 13.762], [10.417, 8.324, 10.651], [7.802, 1.424, 9.911], [3.386, 0.126, 7.037], [2.33, 1.865, 10.672], [0.502, 4.933, 9.983], [2.026, 5.938, 6.2], [8.367, 9.938, 11.262], [5.58, 8.304, 13.429], [6.723, 3.678, 9.23], [6.88, 1.986, 5.343], [7.811, 8.13, 5.578], [4.512, 8.522, 9.024], [0.859, 4.606, 8.496], [9.776, 1.582, 11.781], [10.374, 0.982, 13.233], [1.22, 8.806, 6.69], [2.863, 5.661, 13.702], [5.322, 5.471, 10.536], [9.922, 4.499, 5.953], [8.8, 5.603, 5.557], [1.813, 5.718, 7.801], [5.887, 7.891, 8.505], [1.133, 7.288, 15.25], [1.964, 4.335, 13.669], [4.438, 8.594, 14.564], [4.932, 5.23, 7.956], [3.539, 5.602, 5.734], [2.103, 9.771, 10.561], [1.404, 0.39, 12.804], [0.9, 5.006, 5.436], [4.984, 9.772, 9.954], [0.785, 9.347, 9.721], [7.88, 7.804, 10.158], [6.444, 9.678, 13.299], [4.967, 3.49, 6.042], [1.839, 7.519, 5.947], [8.846, 7.454, 12.575], [8.409, 1.913, 5.919], [7.998, 6.759, 7.794], [3.024, 1.074, 8.28], [6.434, 5.32, 21.87], [7.545, 3.57, 21.579], [4.963, 0.066, 19.352], [10.267, 0.068, 21.382], [0.845, 3.56, 17.514], [7.876, 1.821, 23.393], [10.104, 7.668, 15.256], [5.067, 1.818, 23.345], [10.266, 3.563, 21.378], [3.769, 0.068, 22.968], [9.453, 4.957, 14.11], [2.297, 0.067, 21.576], [7.547, 0.072, 21.58], [4.691, 7.078, 19.304], [1.182, 1.817, 21.859], [6.119, 5.285, 19.687], [1.184, 8.818, 21.861], [2.625, 8.819, 23.391], [2.624, 1.82, 23.385], [9.021, 3.568, 22.966], [1.184, 5.316, 21.86], [10.02, 3.541, 19.216], [6.66, 5.474, 16.043], [8.91, 1.759, 19.324], [6.434, 8.822, 21.868], [3.759, 8.942, 19.204], [9.936, 7.045, 19.305], [7.009, 8.46, 15.952], [5.018, 0.07, 21.386], [7.409, 5.245, 18.044], [2.139, 5.375, 17.955], [9.021, 0.07, 22.968], [7.878, 5.319, 23.396], [2.147, 1.93, 17.793], [10.319, 1.819, 23.338], [5.068, 5.319, 23.344], [2.296, 7.068, 21.578], [6.431, 1.821, 21.869], [6.112, 0.002, 17.764], [3.668, 1.635, 19.085], [3.77, 7.067, 22.97], [3.767, 3.568, 22.969], [10.082, 0.076, 19.201], [10.264, 7.067, 21.378], [5.068, 8.817, 23.341], [0.877, 8.909, 19.768], [2.624, 5.318, 23.39], [0.994, 0.228, 17.728], [8.915, 8.861, 19.403], [9.024, 7.068, 22.969], [7.878, 8.824, 23.395], [0.956, 1.924, 19.664], [4.707, 3.572, 19.268], [0.929, 5.17, 19.663], [5.016, 7.068, 21.385], [10.319, 5.316, 23.335], [5.016, 3.568, 21.386], [2.296, 3.57, 21.573], [10.32, 8.813, 23.337], [8.609, 3.606, 17.609], [8.878, 5.25, 19.545], [6.228, 8.803, 19.76], [3.065, 1.208, 16.096], [7.428, 8.771, 18.009], [6.172, 1.822, 19.717], [7.546, 7.071, 21.585], [7.411, 1.812, 17.848], [5.294, 6.968, 15.905], [1.48, 5.826, 15.959], [8.551, 6.961, 17.727], [6.056, 3.491, 17.808], [0.887, 7.044, 17.988], [5.063, 3.348, 15.642], [7.867, 10.368, 15.198], [1.945, 8.65, 15.699], [4.067, 5.63, 14.79], [8.337, 6.641, 14.693], [2.067, 8.802, 17.905], [8.63, 10.484, 17.41], [2.886, 10.236, 14.579], [9.428, 10.323, 13.741], [0.382, 3.948, 15.196], [3.587, 5.359, 19.493], [0.196, 5.696, 12.077], [6.044, 7.121, 17.86], [7.032, 1.746, 15.836], [5.942, 0.142, 11.444], [0.172, 2.025, 14.37], [6.265, 6.973, 13.966], [3.396, 3.7, 17.574], [3.603, 6.901, 17.416]]}, "run_times": ["melt and quench of 2 cells with the learned potential PET-MAD, 64 runs (163 atoms): 2,223 to 6,086 s each on 4 vCPUs (AMD EPYC, Intel Xeon).", "r²SCAN relaxation, 128 runs (163 atoms): 107 to 1,267 s each on 16 vCPUs (AMD EPYC, Intel Xeon).", "HSE06 single point, 4 runs (163 atoms): 440 to 743 s each on 16 vCPUs (AMD EPYC)."]}